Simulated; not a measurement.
{"formula": "Tl3Ni2PaO6", "space_group": "C2/m", "property": "electric field gradients and quadrupole couplings", "method": {"name": "r²SCAN+U (U = 2.4 eV on Ni)", "program": "our DFT code", "known_error": "In our tests on 74 crystals, none a known magnet or with a U, 83 quadrupole couplings lay typically 10% from the measured ones, but small ones can be far off, and in four salts with nearly degenerate d orbitals Fe's Mössbauer splittings were mostly 1.6 to 3 times too large."}, "notes": ["The gradients are for atoms at rest. Vzz is the tensor's principal value of largest size. A coupling is the size of eQVzz/h, for the isotope's tabulated quadrupole moment Q (Stone, IAEA, INDC(NDS)-0833, 2021). A site's number counts its element's sites in the structure's order.", "Spin–orbit coupling is left out, which can move the gradients at and beside Tl and Pa. In our tests it moved some heavy elements' by next to nothing, and Bi's in Bi₂Se₃ by over half.", "The gradient at Ni is less sure than the known error says. In our repeats of gradients over 0.3 × 10²¹ V/m² that passed our other checks, our DFT code's and VASP's sizes differed by over a quarter at 17 of 48 sites of Ni and 12 of 44 of Ir, against 4% of all others.", "We haven't compared a gradient at Tl1 and Tl2 with measurement, so the known error doesn't cover it.", "The gradients are those of the magnetic state, whose order, uneven filling of the orbitals or slight distortion can give a site a gradient or an asymmetry that the structure's symmetry forbids. Where it makes a site's atoms differ, the largest is given. An NQR line leaves out the hyperfine field of that order, which would split it.", "The remaining notes are on the crystal's structure and ground state.", "Few compounds of Pa have been made, so a missing competing phase is likelier than usual.", "In our tests on oxides of divalent Mn or Ni, the gap in r²SCAN with a U was mostly too narrow, by up to 1.8 eV.", "With spin–orbit coupling a gap in r²SCAN+U is usually too narrow, so it needn't be nearer the real one than the gap without.", "r²SCAN+U can choose the wrong magnetic order, or give one to a crystal that really has none."], "values": {"sites": {"Tl1": {"Vzz_1e21_V_per_m2": -8.03, "asymmetry": 0.17}, "Tl2": {"Vzz_1e21_V_per_m2": -8.05, "asymmetry": 0.08}, "Ni": {"Vzz_1e21_V_per_m2": -0.68, "asymmetry": 0.22, "isotope": "61Ni", "quadrupole_coupling_size_MHz": 2.65, "highest_NQR_line_MHz": 1.33}, "Pa": {"Vzz_1e21_V_per_m2": null}, "O1": {"Vzz_1e21_V_per_m2": -2.96, "asymmetry": 0.18, "Vzz_axis": "towards a neighbouring Pa", "isotope": "17O", "quadrupole_coupling_size_MHz": 1.83, "highest_NQR_line_MHz": 0.547}, "O2": {"Vzz_1e21_V_per_m2": -2.95, "asymmetry": 0.07, "Vzz_axis": "towards a neighbouring Pa", "isotope": "17O", "quadrupole_coupling_size_MHz": 1.82, "highest_NQR_line_MHz": 0.546}}}, "structure": {"cell": {"a": 5.601, "b": 9.71, "c": 6.75, "beta": 105.88}, "sites": [["Tl", "2a", 0, 0, 0], ["Tl", "4g", 0, 0.3289, 0], ["Ni", "4h", 0, 0.1665, 0.5], ["Pa", "2d", 0, 0.5, 0.5], ["O", "4i", 0.2169, 0, 0.6674], ["O", "8j", 0.2254, 0.3302, 0.6698]], "relaxed_in": "r²SCAN+U (U = 2.4 eV on Ni)", "starting_structure": "a calculated one from the Alexandria database"}, "ground_state": {"method": "r²SCAN+U", "program": "our DFT code", "energy_above_hull_meV_per_atom": 151, "magnetic_order": "antiferromagnetic"}, "notes_on_the_results": {"notes": ["In 10²¹ V/m², Vzz comes out as +53.6 (asymmetry 0.05) at Pa. That isn't given as a value, since the f shell may be partly filled, and this calculation can't be relied on for which of its orbitals are filled.", "By Löwdin's projections, O1's p orbital along the axis of Vzz holds 1.65 electrons, and the two across it 1.65 each on average; O2's p orbital along the axis of Vzz holds 1.65 electrons, and the two across it 1.65 each on average. These counts move charge from anions to cations, so they compare only between sites with like neighbours, and to about 0.03 electron. In our tests an imbalance of under 0.2 electron followed the gradient poorly."]}, "run_times": {"this_property": ["Our DFT code, r²SCAN+U single point with electric field gradients (24 atoms, 120 k-points, spin-polarised): 81 s on 16 vCPUs (Intel Xeon).", "Our DFT code, r²SCAN+U single point (24 atoms, 120 k-points, spin-polarised): 32 s on 16 vCPUs (AMD EPYC).", "Together these used 30 vCPU-minutes."]}}